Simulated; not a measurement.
{"formula": "Ti10O13", "space_group": "C2/m", "property": "relaxed structure and formation energy", "method": {"name": "r²SCAN+U (U = 1.4 eV on Ti)", "program": "dft", "known_error": "On oxides and halides with a U in our tests, it missed measured formation enthalpies by 0.03 eV per atom and volumes by 1% on average. Its competing phases and elements may have used any of our builds. Put on one zero, their energies agreed within 0.13 meV per atom in nine of ten, but about one magnetic run in fifty ended in another state."}, "notes": ["A learned potential took the relaxation's first steps, and DFT finished it. No distortion of lower symmetry was looked for, except any that an order of spins or orbitals brings, so the crystal may be unstable against one.", "The hull is built from a list of measured and predicted phases of these elements, in the same method. Most of those were relaxed by a learned potential and then loosely by DFT, which in a few left the potential's cell as it was.", "The energies of the metals with a U, and of O₂, F₂ and Cl₂, each have a shift that is fitted to measured formation enthalpies.", "The states at the Fermi level are averaged over about 0.1 eV.", "A label such as Ti1 counts that element's sites, in the structure's order.", "The formation energy is relative to Ti's fitted energy and O₂'s fitted energy.", "Our list of phases has no other structure of this formula, so none was compared.", "The relaxed crystal is itself among the listed phases, one from the Materials Project.", "r²SCAN+U can choose the wrong magnetic order, or give one to a crystal that really has none.", "A U can give moments to a compound with one d electron that really has none, as it does the metal SrVO₃, and VO₂, whose ions really pair."], "caution": "Some of these results are doubtful; see the notes after them.", "values": {"formation_energy_eV_per_atom": -2.923, "energy_above_hull_meV_per_atom": 40, "band_gap_eV": 0.0, "states_at_fermi_level_per_eV_per_atom": 0.09, "unenhanced_sommerfeld_coefficient_mJ_per_K2_per_mol_of_atoms": 0.21, "density_g_per_cm3": 4.73, "volume_Å3_per_atom": 10.48, "magnetic_order": "antiferromagnetic", "kind_of_order_is_decided_in_this_method": true, "net_moment_μB_per_formula_unit": 0.0, "dimensions_of_bonding": 3, "is_polar": false, "nearest_neighbours_Å": {"Ti–O": 2.02}, "neighbours": {"Ti1 and Ti4": "6 O at 2.02 to 2.15 Å and 1 Ti at 2.75 Å [TiO₆ octahedron, angles 81 to 97°]", "Ti2, Ti3 and Ti5": "6 O at 2.05 to 2.14 Å [TiO₆ octahedron, angles 87 to 95°]", "O1, O4 and O6": "4 Ti at 2.02 to 2.11 Å", "O2, O3 and O5": "5 Ti at 2.07 to 2.13 Å", "O7": "5 Ti at 2.12 to 2.15 Å"}, "lowest_mixture_of_other_formulas": [{"formula": "Ti2O3", "space_group": "Immm", "share_of_atoms": 0.942, "formation_energy_eV_per_atom": -3.146, "structure_is_from": "OQMD"}, {"formula": "Ti", "share_of_atoms": 0.058}], "energy_above_that_mixture_meV_per_atom": 40}, "structure": {"cell": {"a": 9.348, "b": 4.21, "c": 12.285, "beta": 94.31}, "sites": [["Ti", "4i", 0.05, 0, 0.3775], ["Ti", "4i", 0.1187, 0, 0.1534], ["Ti", "4i", 0.1895, 0, 0.9261], ["Ti", "4i", 0.3332, 0, 0.4575], ["Ti", "4i", 0.4335, 0, 0.2295], ["O", "2a", 0, 0, 0], ["O", "4i", 0.0742, 0, 0.7744], ["O", "4i", 0.1419, 0, 0.5395], ["O", "4i", 0.2393, 0, 0.3038], ["O", "4i", 0.3105, 0, 0.0783], ["O", "4i", 0.3794, 0, 0.847], ["O", "4i", 0.4628, 0, 0.6094]], "relaxed_in": "r²SCAN+U (U = 1.4 eV on Ti)", "before_relaxation": {"source": "a calculated one from the Materials Project", "space_group": "C2/m", "cell": {"a": 9.274, "b": 4.13, "c": 12.073, "beta": 94.31}, "sites": [["Ti", "4i", 0.0505, 0, 0.3742], ["Ti", "4i", 0.1166, 0, 0.1559], ["Ti", "4i", 0.1927, 0, 0.929], ["Ti", "4i", 0.3309, 0, 0.46], ["Ti", "4i", 0.4368, 0, 0.2314], ["O", "2a", 0, 0, 0], ["O", "4i", 0.0809, 0, 0.7735], ["O", "4i", 0.1416, 0, 0.5404], ["O", "4i", 0.2393, 0, 0.3038], ["O", "4i", 0.3143, 0, 0.0799], ["O", "4i", 0.3794, 0, 0.8482], ["O", "4i", 0.4624, 0, 0.6104]]}}, "notes_on_the_results": {"notes": ["Through their 6 O, Ti1 and Ti4 each share edges with 9 Ti, and corners with 5 Ti (Ti–O–Ti 167 to 180°). Through its 6 O, Ti2 shares edges with 8 Ti, and corners with 4 Ti (Ti–O–Ti 173 to 180°). Through their 6 O, Ti3 and Ti5 each share edges with 8 Ti, and corners with 6 Ti (Ti–O–Ti 173 to 180°).", "The lowest calculated mixture of competing phases rests on the fitted energy of Ti, with which that metal's compounds are usually off by 0.1 eV for each of its atoms, and seldom by over 0.3. Alloys and other metal-rich compounds of Ti are left out in r²SCAN+U, and one of them might lower the mixture.", "Occupations of the d shells' natural orbitals, out of 1 for each spin, with U = 1.4 eV on Ti: Ti1, majority 0.88, 0.51, 0.19, 0.17, 0.13 and minority 0.18, 0.17, 0.12, 0.11, 0.10; Ti2, majority 0.76, 0.49, 0.20 × 2, 0.12 and minority 0.19, 0.18, 0.16, 0.14, 0.11; Ti3, majority 0.93, 0.23, 0.21, 0.19, 0.17 and minority 0.19, 0.17, 0.15, 0.13, 0.12; Ti4, majority 0.88, 0.48, 0.20, 0.17, 0.13 and minority 0.18, 0.17, 0.13, 0.12, 0.11. Other sites are left out.", "The electrons with a U may settle in several states, and this is the lowest that a search found in this cell.", "The crystal comes out as a metal with its U, which suits insulators: a U favours moments, and an order of charges or orbitals that would open a gap can be missed."]}, "run_times": {"relaxation_and_ground_state": ["The learned potential PET-MAD, first guess at the structure, which DFT may not use (23 atoms): 20 s on 4 vCPUs (AMD EPYC).", "r²SCAN+U single point, 24 runs (spin-polarised): from 38 s (23 atoms, 24 k-points, light settings) to 7.7 min (46 atoms, 40 k-points, light settings) on 16 vCPUs, summing to 57 min.", "r²SCAN+U single point (23 atoms, 400 k-points, spin-polarised): 12 min on 32 vCPUs (Intel Xeon).", "r²SCAN+U search for the lowest filling of the orbitals, 2 runs (23 atoms, 12 k-points, spin-polarised, light settings): 13 to 14 min each on 4 vCPUs (Intel Xeon).", "r²SCAN+U search for the lowest filling of the orbitals (23 atoms, 12 k-points, spin-polarised, light settings): 91 s on 16 vCPUs (Intel Xeon).", "r²SCAN+U single point, 5 runs (23 atoms): from 25 s (80 k-points, light settings) to 96 s (48 k-points, spin-polarised) on 4 vCPUs (Intel Xeon), summing to 5.1 min.", "r²SCAN+U single point, 50 runs (spin-polarised): from 18 s (23 atoms, 80 k-points, light settings) to 7.3 min (23 atoms, 400 k-points) on 16 vCPUs, summing to 52 min.", "r²SCAN+U relaxation, 13 runs (spin-polarised): from 37 s (23 atoms, 160 k-points, 2 steps) to 11 min (23 atoms, 400 k-points, 7 steps) on 16 vCPUs (AMD EPYC), summing to 54 min.", "r²SCAN+U relaxation (23 atoms, 160 k-points, spin-polarised, 12 steps): 31 min on 32 vCPUs (AMD EPYC).", "r²SCAN+U single point with band energies (23 atoms, 400 k-points, bands at 270 k-points, spin-polarised): 2.1 min on 16 vCPUs (AMD EPYC).", "Together these used 69 vCPU-hours."]}}